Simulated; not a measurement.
{"formula": "Ti2Mn4Al3C3", "space_group": "C2/c", "property": "orbital make-up of the electronic states", "method": {"name": "r²SCAN, with Löwdin's projections of the states", "program": "our DFT code", "known_error": "In our tests on 61 crystals, our DFT code and VASP agreed within 0.05 eV on a centre and 1 point on a share nine times in ten, but another choice of orbitals often changes a share by 10 to 60% of itself, and typically moves a centre by 0.1 eV, or by 0.3 for an early metal's d and 0.7 for a metal's p."}, "notes": ["Our DFT code projects the states on free atoms' orbitals, made orthogonal by Löwdin's method, and our own script averages over energy, so counts and shares are approximate.", "A shell's centre is the mean energy of the middle 80% of its filled states, over all its element's atoms, and its marks are the means around their 10% and 90% points. Its count includes its share of the bonds, so a formally empty shell has one too.", "Energies are from the Fermi level, and states are counted down to −12 eV, or −17 for Ti 3d, Al 3p and C 2p. A shell may have gaps between its marks, so its centre is a mean and needn't be a level. Weight in a distant band can pull a mark far out, and the centre too.", "Densities of states are of both spins, and are converged to about 5%, except beside narrow peaks and in dips. Those at the Fermi level are averaged over about 0.1 eV, so beside a steep edge they take in its tail.", "The rest of the states lies in shells that aren't named, such as most elements' outer s, or in no orbital, as between the atoms. Most metals' empty p shells aren't projected on, so their neighbours' counts and shares take in part of that weight.", "The remaining notes are on the crystal's structure and ground state.", "r²SCAN can give a metal moments that are too large, or that the real one lacks, and can choose the wrong order."], "values": {"filled_shells": {"Ti 3d": {"electrons_per_atom": 2.9, "centre_eV": -2.46, "lower_mark_eV": -6.9, "upper_mark_eV": -0.4}, "Mn 3d": {"electrons_per_atom": 5.7, "centre_eV": -2.75, "lower_mark_eV": -5.4, "upper_mark_eV": -0.7}, "Al 3p": {"electrons_per_atom": 2.4, "centre_eV": -3.6, "lower_mark_eV": -7.6, "upper_mark_eV": -1.1}, "C 2p": {"electrons_per_atom": 3.4, "centre_eV": -4.54, "lower_mark_eV": -6.3, "upper_mark_eV": -2.2}}, "states_at_the_fermi_level_per_eV_per_atom": 0.41, "mean_states_per_eV_per_atom_in_ranges_from_the_fermi_level": {"−1.5 to 0 eV": 0.58, "−0.3 to 0 eV": 0.42, "0 to 0.3 eV": 0.44, "0 to 1.5 eV": 0.49}, "shares_at_the_fermi_level_percent": {"Mn 3d": 57, "Ti 3d": 23, "Al 3p": 7, "C 2p": 7, "the rest": 7}, "states_at_the_fermi_level_per_eV_per_atom_of_its_element": {"Ti 3d": 0.56, "Mn 3d": 0.69, "Al 3p": 0.12, "C 2p": 0.11}}, "structure": {"cell": {"a": 8.817, "b": 5.07, "c": 13.126, "beta": 102.96}, "sites": [["Ti", "8f", 0.0492, 0.0822, 0.9008], ["Mn", "8f", 0.1112, 0.4133, 0.0814], ["Mn", "8f", 0.2241, 0.4188, 0.4184], ["Al", "4e", 0, 0.5033, 0.25], ["Al", "8f", 0.2064, 0.122, 0.2505], ["C", "4c", 0.25, 0.25, 0], ["C", "8f", 0.0839, 0.2518, 0.5001]], "relaxed_in": "r²SCAN", "starting_structure": "a calculated one from the Open Quantum Materials Database"}, "ground_state": {"method": "r²SCAN", "program": "our DFT code", "energy_above_hull_meV_per_atom": 120, "magnetic_order": "antiferromagnetic"}, "notes_on_the_results": {"notes": ["Within 1.5 eV of the Fermi level the density of states, per eV and atom and averaged over about 0.1 eV, is highest (0.70) at −0.90 eV. Within 1.5 eV of the Fermi level it is lowest (0.35) at +1.45 eV."]}, "run_times": {"this_property": ["Our DFT code, r²SCAN single point with density of states (24 atoms, 8×8×8 k-mesh, 15×15×15 k-mesh for the density of states, spin-polarised): 20 min on 16 vCPUs (Intel Xeon)."]}}